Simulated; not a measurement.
{"formula": "Na2RhO2F", "space_group": "P-3m1", "property": "effective masses", "method": {"name": "r²SCAN without spin–orbit coupling or phonons, as the bare bands' conductivity masses, averaged over each edge's carriers at 300 K", "program": "The DFT code and BoltzTraP2 26.3.1"}, "notes": ["A carrier's mass is the harmonic mean over directions.", "The distance to the next band is the least at one k-point, among the states within 0.1 eV of the edge.", "Values are capped at 50 mₑ. A heavier mass is only rough, and the interpolation's noise can make it far too light.", "Coordinates of k are in the reciprocal axes of the conventional cell.", "The remaining notes are on the crystal's structure and ground state.", "In our tests on compounds of Rh, Ir, Pd, Pt or Au with oxygen or a halogen, the gap in r²SCAN was typically 30 to 50% narrower than HSE06's, which may itself be too wide."], "caution": "Some of these results are doubtful; see the notes after them.", "values": {"electron_mass_mₑ": 1.6, "electron_masses_by_direction_mₑ": {"in the ab plane": 1.1, "along c": "over 50"}, "electron_density_of_states_mass_mₑ": 6.7, "effective_density_of_conduction_states_at_300_K_per_cm3": 4.3e+20, "conduction_bottom_at": "near k = (0, 0.29, 0.31)", "distance_to_the_next_conduction_band_eV": 0.22, "hole_mass_mₑ": 9.2, "hole_masses_by_direction_mₑ": {"in the ab plane": 6.1, "along c": "over 50"}, "hole_density_of_states_mass_mₑ": 19, "effective_density_of_valence_states_at_300_K_per_cm3": 2e+21, "valence_top_at": "near k = (0.12, 0.01, 0.11)", "distance_to_the_next_valence_band_eV": 0.0}, "structure": {"cell": {"a": 3.137, "c": 15.595}, "sites": [["Na", "1a", 0, 0, 0], ["Na", "1b", 0, 0, 0.5], ["Na", "2d", "1/3", "2/3", 0.1745], ["Rh", "2d", "1/3", "2/3", 0.6627], ["O", "2c", 0, 0, 0.2722], ["O", "2d", "1/3", "2/3", 0.4023], ["F", "2d", "1/3", "2/3", 0.9128]], "relaxed_in": "r²SCAN", "starting_structure": "a calculated one, made by putting other elements into a structure from the Materials Project or the Crystallography Open Database and relaxing it with the learned potential PET-OMat"}, "ground_state": {"method": "r²SCAN", "program": "dft", "energy_above_hull_meV_per_atom": 4, "magnetic_order": "none"}, "notes_on_the_results": {"notes": ["The conduction band comes within 0.02 eV of its bottom at a point near k = (0, 0.29, 0.22) too.", "Electrons, whose edge lies at a point near k = (0, 0.29, 0.31): 1.07 mₑ in the ab plane and 540 along c, with a harmonic mean of 1.60. Their band comes within 0.02 eV of that edge at a point near k = (0, 0.29, 0.22). Their density-of-states mass, with all bands and valleys, is 6.67 mₑ. At the edge's own wavevector, the next band lies 0.26 eV higher. Among the states within 0.1 eV of the edge, that vertical distance falls to about 0.22 eV.", "Holes, whose edge lies at a point near k = (0.12, 0.01, 0.11): 6.11 mₑ in the ab plane and 4400 along c, with a harmonic mean of 9.15. Their density-of-states mass, with all bands and valleys, is 18.8 mₑ. At the edge's own wavevector, the next band lies 0.02 eV lower. Among the states within 0.1 eV of the edge, that vertical distance falls to zero.", "The gap of these bands, 1.82 eV, is well under HSE06's with spin–orbit coupling, 3.34, but HSE06 can overstate the gaps of such compounds, so either may be the nearer.", "The remaining notes are on the crystal's structure and ground state.", "The crystal's relaxation began in space group C2/m with 12 atoms in the primitive cell, and ended within 0.03 Å of the higher symmetry of space group P-3m1."], "on_the_method": {"known_error": "We have no test on bands as narrow as its holes', whose masses depend strongly on the functional, and whose real carriers often hop as small polarons."}}, "run_times": {"this_property": ["r²SCAN single point with band energies, 2 runs (12 atoms, 60 k-points): 9 s (bands at 2 k-points) and 17 s (bands at 107 k-points) on 4 vCPUs (Intel Xeon).", "r²SCAN single point with band energies, 4 runs (12 atoms, 60 k-points): from 9 s (bands at 270 k-points) to 20 s (bands at 320 k-points) on 16 vCPUs (Intel Xeon), summing to 61 s.", "BoltzTraP2, band interpolation and Boltzmann transport (12 atoms, 6 bands, 637 irreducible k-points): 13 s on 4 vCPUs (AMD EPYC).", "Together these used 19 vCPU-minutes."]}}